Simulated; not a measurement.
{"formula": "LaMgNiGa2", "space_group": "Imm2", "property": "plasma frequency and Fermi velocity", "method": {"name": "r²SCAN", "program": "The DFT code and BoltzTraP2 26.3.1", "known_error": "In our tests on 28 metals, its plasma frequencies missed the measured ones by 13% in the median and were mostly too high, most of all in the magnets Fe and FeSn, at 1.7 and 2.6 times the measured."}, "notes": ["BoltzTraP2 interpolated the bands from 331 irreducible k-points. The sums over the Fermi surface are at 300 K, without spin–orbit coupling. The plasma frequency is Drude's, unscreened. All electrons are taken to have one mean free path λ, which isn't calculated. Correlations that make electrons heavier are left out."], "values": {"plasma_frequency_eV": 4.25, "rms_fermi_velocity_1e5_m_per_s": 4.92, "resistivity_times_mean_free_path_1e-16_ohm_m2": 14.2, "lowest_plasma_frequency_eV": 4.24, "highest_plasma_frequency_eV": 4.26, "resistivity_times_mean_free_path_along_best_axis_1e-16_ohm_m2": 12.9, "resistivity_times_mean_free_path_along_worst_axis_1e-16_ohm_m2": 15.9}, "structure": {"cell": {"a": 4.253, "b": 4.295, "c": 10.83}, "sites": [["La", "2a", 0, 0, 0], ["Mg", "2b", 0, 0.5, 0.2458], ["Ni", "2a", 0, 0, 0.6174], ["Ga", "2a", 0, 0, 0.3997], ["Ga", "2b", 0, 0.5, 0.7399]], "relaxed_in": "r²SCAN", "starting_structure": "a calculated one from the Alexandria database"}, "ground_state": {"method": "r²SCAN", "program": "dft", "energy_above_hull_meV_per_atom": 71, "magnetic_order": "none"}, "notes_on_the_results": {"notes": ["The plasma frequency is 4.26 eV along b, 4.25 along a and 4.24 along c, with a root mean square of 4.25. On their own k-mesh, these sums have 0.56 states per eV and atom at the Fermi level.", "The resistivity times λ is 12.9 × 10⁻¹⁶ Ω m² along a, 14.2 along b and 15.9 along c, with a harmonic mean of 14.2."]}, "run_times": {"this_property": ["r²SCAN single point with band energies, 3 runs (5 atoms, 480 k-points): from 23 s (bands at 331 k-points) to 34 s (bands at 320 k-points) on 4 vCPUs, summing to 82 s.", "BoltzTraP2, band interpolation and Boltzmann transport, 2 runs (5 atoms, 5 bands): 5 s (152 irreducible k-points) and 6 s (331 irreducible k-points) on 4 vCPUs (AMD EPYC).", "Together these used 6.2 vCPU-minutes."]}}